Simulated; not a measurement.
{"what": "Decomposition of CH3N(CH3)CHCHN(CH3)CH3 in the gas", "formula": "C6H14N2", "about": "The first step by which one uncharged molecule falls into two, in the gas, which competes with atomic layer deposition. Routes of several steps, chains of radicals, reactions between molecules and those on surfaces weren't searched, and any of them can be far faster. The molecule is a precursor, a co-reactant or a possible by-product of a cycle that deposits a conductor, and may never have been made. Formulas show which atoms are joined, and no multiple bonds.", "method": {"program": "The DFT code, in Gaussian basis sets, with all electrons and scalar relativity (X2C), but for the values that are marked as in plane waves.", "search": "The learned potential OrbMol-v2 searched each species' shapes, conformers and spins. It also ranked the breaking of every bond outside a ring, and the usual eliminations, in which an atom or group moves through a ring of up to six to another that then leaves. It sought the saddles of up to six with low products. DFT followed the loss of each ligand from a metal, and what the potential found likeliest of the rest. Retro-ene steps, those that break two bonds of a ring, and most within one alkyl group weren't searched.", "structures": "The lowest few forms of each low spin, and the saddles, were relaxed in PBE0-D3(BJ), which also gave the harmonic vibrations. That used x2c-TZVPPall on C and H, and the energies' basis on other atoms.", "energies": "Single points on those structures, each with a search for lower electronic states, in x2c-TZVPPall (quadruple zeta from K on) with added diffuse functions, and with no counterpoise correction. Open shells are unrestricted, and so is a singlet where that lowers it. Each species has the spin that is lowest in ωB97M-V, which is the main method, and a saddle has the molecule's. ωB97M(2) is a double hybrid, which can fail badly for a partly filled d shell.", "CCSD(T)": "On restricted Hartree–Fock orbitals, in x2c-TZVPPall, plus MP2's change on going to x2c-QZVPPall with added diffuse functions. Hf to Hg instead have cc-pwCVTZ-PP and cc-pwCVQZ-PP, with core potentials. The valence is correlated, with any shells just under it. It isn't extrapolated to a complete basis.", "plane_waves": "Four functionals that are used on metals' surfaces are shown for comparison, and enter no rate. They are PAW single points on the same structures and spins, with 10 Å or more between periodic images, and cutoffs centred on 510 or 570 eV. RPBE has no dispersion, and optB88-vdW is close kin to rev-vdW-DF2, so their agreement shows little.", "thermal_terms": "An ideal gas of rigid rotors with unscaled harmonic vibrations, in one conformer. The entropy of modes under about 100 cm⁻¹ is damped by Grimme's formula. All the methods share these terms, and the spin–orbit shift.", "charges_and_bond_orders": "Intrinsic charges come from the DFT code's own form of intrinsic atomic orbitals, and bond orders are Wiberg–Mayer indices in similar orbitals.", "rates": "A channel with a saddle has transition-state theory's rate, with no tunnelling. One without is a rough ceiling, as no path was calculated: the equilibrium constant, times the rate at which its products would rejoin at every collision of hard spheres 5 Å across. That ceiling and kT/h cap every channel. A barrier to rejoining, a change of spin or the need to line up can make the real rate lower by powers of ten. Each is then slowed to 100 Pa of N2 by Lindemann and Hinshelwood's formula, with strong collisions and harmonic states. They're forward rates alone, and an error of 10 kJ/mol changes one 8-fold at 300 °C. The shared entropies' error can be tenfold too, and isn't in the spread."}, "check_against_measurements": "On 36 measured main-group bond enthalpies (nearly all to H, halogens or alkyls, and none of them to Ga or In), ωB97M-V is off by a mean of 10 kJ/mol (3.1%), and passes the marks that were set beforehand. Against 5 measured rates of silanes' and aluminium alkyls' eliminations at high pressure, the rates were off by a mean factor of 18.1 in ωB97M-V, 19.8 in PBE0-D3(BJ) and 86.0 in r²SCAN-D4. As free-energy barriers, in ωB97M-V, 8 differences between them of over 0.2 eV (0.68 on average) were 29% off, and 100% had the right sign. So ωB97M-V missed our pass mark (tenfold, with differences under 50% off and 85% right in sign). No transition metal's rate was checked, nor the slowing at low pressure.", "searched": {"starts_of_the_molecule": 36, "channels_ranked_by_the_learned_potential": 6, "saddles_sought": 1, "saddles_that_it_found": 0}, "doubts": ["A molecule with a ring or a multiple bond often falls apart fastest by a shift of hydrogen, a retro-ene step or its ring's opening, which the total lacks.", "Some of these results are doubtful; see the notes after them."], "channels": [{"reaction": "CH3N(CH3)CHCHN(CH3)CH3 → CH3N(CH3)CHCHNCH3 + CH3", "how": "a covalent bond breaks", "products_less_the_molecule": {"enthalpy_at_298_K_kJ_per_mol": {"ωB97M-V": 243.6, "PBE0-D3(BJ)": 231.0, "r²SCAN-D4": 206.6, "ωB97M(2)": 250.6, "CCSD(T)": 245.6}, "agreement": "They agree on its sign, and span 44 kJ/mol, or 18% of ωB97M-V's.", "the_same_in_plane_waves": {"rev-vdW-DF2": 230.0, "r²SCAN+rVV10": 209.4, "optB88-vdW": 221.9, "RPBE": 186.6}, "PBE0-D3(BJ)_entropy_at_298_K_and_1_bar_J_per_mol_K": 190}, "ceiling_on_the_forward_rate_at_300_°C": {"log10_per_s_in_100_Pa_of_N2": {"ωB97M-V": -2.2, "PBE0-D3(BJ)": -1.1, "r²SCAN-D4": 1.1, "ωB97M(2)": -2.9, "CCSD(T)": -2.4}, "in_ωB97M-V": {"at_high_pressure": {"log10_per_s": -2.2, "Arrhenius_energy_kJ_per_mol": 242, "log10_of_the_prefactor_per_s": 19.9}, "log10_of_the_share_of_10_Pa_of_this_reactant_that_this_step_alone_would_split_at_equilibrium": -4.1}}}, {"reaction": "CH3N(CH3)CHCHN(CH3)CH3 → 2 CH3N(CH)CH3", "how": "a covalent bond breaks", "products_less_the_molecule": {"enthalpy_at_298_K_kJ_per_mol": {"ωB97M-V": 348.6, "PBE0-D3(BJ)": 382.1, "r²SCAN-D4": 376.1, "ωB97M(2)": 355.3, "CCSD(T)": 351.1}, "agreement": "They agree on its sign, and span 33 kJ/mol, or 10% of ωB97M-V's.", "the_same_in_plane_waves": {"rev-vdW-DF2": 366.0, "r²SCAN+rVV10": 377.6, "optB88-vdW": 359.7, "RPBE": 326.8}, "PBE0-D3(BJ)_entropy_at_298_K_and_1_bar_J_per_mol_K": 186}, "ceiling_on_the_forward_rate_at_300_°C": {"log10_per_s_in_100_Pa_of_N2": {"ωB97M-V": -12.4, "PBE0-D3(BJ)": -15.5, "r²SCAN-D4": -14.9, "ωB97M(2)": -13.0, "CCSD(T)": -12.6}, "in_ωB97M-V": {"at_high_pressure": {"log10_per_s": -12.4, "Arrhenius_energy_kJ_per_mol": 347, "log10_of_the_prefactor_per_s": 19.2}, "log10_of_the_share_of_10_Pa_of_this_reactant_that_this_step_alone_would_split_at_equilibrium": -9.3}}}, {"reaction": "CH3N(CH3)CHCHN(CH3)CH3 → CH3N(CH3)CCH + HN(CH3)2", "how": "an elimination", "products_less_the_molecule": {"enthalpy_at_298_K_kJ_per_mol": {"ωB97M-V": 156.1, "PBE0-D3(BJ)": 174.9, "r²SCAN-D4": 169.9, "ωB97M(2)": 154.8, "CCSD(T)": 154.1}, "agreement": "They agree on its sign, and span 21 kJ/mol, or 13% of ωB97M-V's.", "the_same_in_plane_waves": {"rev-vdW-DF2": 168.0, "r²SCAN+rVV10": 172.9, "optB88-vdW": 163.9, "RPBE": 126.3}, "PBE0-D3(BJ)_entropy_at_298_K_and_1_bar_J_per_mol_K": 195}, "saddle": "In 48 tries the learned potential found no saddle that joins these, which doesn't show that there is none. It has no rate."}], "these_channels_together": {"conditions": "10 Pa of the vapour in 100 Pa of N2. In ωB97M-V at 300 °C the fastest is CH3N(CH3)CHCHN(CH3)CH3 → CH3N(CH3)CHCHNCH3 + CH3, which has only a ceiling. It's for single molecules, with no oligomer counted.", "fastest_of_them_at_300_°C": "the same in every method", "log10_of_the_ceiling_on_the_forward_rate_per_s": {"100 °C": {"ωB97M-V": -14.1, "PBE0-D3(BJ)": -12.3, "r²SCAN-D4": -8.9, "ωB97M(2)": -15.1, "CCSD(T)": -14.4}, "200 °C": {"ωB97M-V": -6.9, "PBE0-D3(BJ)": -5.5, "r²SCAN-D4": -2.8, "ωB97M(2)": -7.7, "CCSD(T)": -7.1}, "300 °C": {"ωB97M-V": -2.2, "PBE0-D3(BJ)": -1.1, "r²SCAN-D4": 1.1, "ωB97M(2)": -2.9, "CCSD(T)": -2.4}, "400 °C": {"ωB97M-V": 1.0, "PBE0-D3(BJ)": 2.0, "r²SCAN-D4": 3.8, "ωB97M(2)": 0.5, "CCSD(T)": 0.9}}, "spread_across_methods_in_powers_of_ten": {"100 °C": 6.2, "200 °C": 4.9, "300 °C": 4.0, "400 °C": 3.3}, "°C_at_which_the_ceiling_on_the_forward_rate_reaches_0.01_per_s": {"ωB97M-V": 305, "PBE0-D3(BJ)": 275, "r²SCAN-D4": 220, "ωB97M(2)": 325, "CCSD(T)": 310}, "°C_at_which_CH3N(CH3)CHCHN(CH3)CH3 → CH3N(CH3)CHCHNCH3 + CH3_alone_would_split_1%_of_10_Pa_of_its_reactant_at_equilibrium": {"ωB97M-V": 435, "PBE0-D3(BJ)": 395, "r²SCAN-D4": 325, "ωB97M(2)": 455, "CCSD(T)": 440}}, "species": [{"species": "CH3N(CH3)CHCHN(CH3)CH3", "spin_in_ωB97M-V": "singlet", "in_PBE0-D3(BJ)": {"bond_lengths_Å": {"C–H": [1.08, 1.09, 1.1], "C–N": [1.4, 1.44], "C–C": [1.34]}, "dipole_moment_D": 0.72, "highest_filled_level_eV": -4.76, "orbital_gap_eV": 4.58, "zero_point_energy_kJ_per_mol": 523.8, "entropy_at_298_K_J_per_mol_K": 397, "atoms_Å": "C 0.000 0.000 0.000; H 0.792 -0.119 0.740; H -0.616 0.864 0.297; H -0.626 -0.894 0.025; N 0.581 0.151 -1.312; C -0.389 0.198 -2.370; H -0.945 1.150 -2.400; H 0.104 0.063 -3.334; H -1.106 -0.613 -2.236; C 1.619 1.081 -1.375; H 2.288 1.032 -0.525; C 1.868 1.916 -2.395; H 1.186 1.983 -3.233; N 3.012 2.698 -2.553; C 3.935 2.717 -1.454; H 4.807 3.312 -1.727; H 3.499 3.145 -0.535; H 4.269 1.702 -1.229; C 2.766 4.001 -3.124; H 2.131 3.900 -4.006; H 3.710 4.451 -3.434; H 2.266 4.688 -2.422"}}, {"species": "CH3", "spin_in_ωB97M-V": "doublet", "in_PBE0-D3(BJ)": {"bond_lengths_Å": {"C–H": [1.08]}, "atoms_Å": "C 0.000 0.000 0.000; H 0.208 0.568 0.894; H -0.318 -1.029 0.076; H 0.110 0.460 -0.970"}}, {"species": "CH3N(CH3)CHCHNCH3", "spin_in_ωB97M-V": "doublet", "in_PBE0-D3(BJ)": {"bond_lengths_Å": {"C–H": [1.08, 1.09, 1.1], "C–N": [1.3, 1.35, 1.43, 1.44], "C–C": [1.4]}, "atoms_Å": "C 0.000 0.000 0.000; H -0.752 0.606 0.516; H 0.703 -0.338 0.769; H -0.500 -0.885 -0.421; N 0.685 0.793 -0.977; C 0.630 0.374 -2.210; H 0.080 -0.545 -2.452; C 1.220 0.971 -3.331; H 1.084 0.461 -4.276; N 1.985 2.083 -3.410; C 2.381 2.577 -4.701; H 1.746 3.411 -5.026; H 2.319 1.784 -5.444; H 3.413 2.936 -4.664; C 2.172 3.005 -2.317; H 3.220 3.315 -2.276; H 1.558 3.904 -2.462; H 1.882 2.525 -1.386"}}, {"species": "CH3N(CH)CH3", "spin_in_ωB97M-V": "singlet", "in_PBE0-D3(BJ)": {"bond_lengths_Å": {"C–H": [1.08, 1.09, 1.11], "C–N": [1.3, 1.46]}, "atoms_Å": "C 0.000 0.000 0.000; H -0.455 -0.622 0.795; N 0.708 0.908 0.599; C 1.442 1.896 -0.179; H 2.510 1.830 0.039; H 1.260 1.694 -1.230; H 1.101 2.903 0.075; C 0.878 1.080 2.040; H 0.526 2.069 2.346; H 0.307 0.314 2.559; H 1.933 0.997 2.309"}}, {"species": "HN(CH3)2", "spin_in_ωB97M-V": "singlet", "in_PBE0-D3(BJ)": {"bond_lengths_Å": {"C–H": [1.09, 1.1], "C–N": [1.45], "N–H": [1.01]}, "atoms_Å": "C 0.000 0.000 0.000; H -0.868 -0.658 0.091; H -0.229 0.743 -0.765; H 0.844 -0.614 -0.354; N 0.241 0.653 1.266; H 0.952 1.363 1.157; C 0.626 -0.271 2.308; H 1.496 -0.897 2.051; H -0.209 -0.944 2.522; H 0.853 0.274 3.225"}}, {"species": "CH3N(CH3)CCH", "spin_in_ωB97M-V": "singlet", "in_PBE0-D3(BJ)": {"bond_lengths_Å": {"C–H": [1.06, 1.09, 1.1], "C–C": [1.2], "C–N": [1.34, 1.45]}, "atoms_Å": "C 0.000 0.000 0.000; H 0.912 -0.374 0.394; C -1.044 0.394 -0.453; N -2.210 0.806 -0.959; C -3.153 1.379 -0.019; H -4.144 1.396 -0.475; H -2.881 2.403 0.270; H -3.191 0.761 0.877; C -2.155 1.461 -2.251; H -1.786 2.493 -2.177; H -1.496 0.902 -2.912; H -3.156 1.478 -2.685"}}], "relaxed_again_in_plane_waves": {"method": "From the same search, relaxed in rev-vdW-DF2 with the spin held, and with vibrations by finite differences. Its entropy is harmonic, at 1 bar, with softer modes raised to 50 cm⁻¹.", "species": [{"species": "CH3N(CH3)CHCHN(CH3)CH3", "in_rev-vdW-DF2": {"spin": "singlet", "entropy_at_298_K_J_per_mol_K": 398, "wavenumbers_cm⁻¹_(imaginary_as_negative)": "69 114 144 178 242 244 254 281 303 318 363 436 441 527 560 753 840 868 892 1043 1044 1065 1072 1084 1086 1129 1132 1177 1229 1292 1310 1323 1342 1392 1393 1417 1423 1428 1428 1435 1437 1450 1452 1465 1469 1652 2818 2820 2832 2838 2969 2969 2971 2972 3017 3017 3020 3020 3088 3094"}}]}, "notes_on_the_results": {"doubts": ["The total lacks CH3N(CH3)CHCHN(CH3)CH3 → CH3N(CH3)CCH + HN(CH3)2, which has no rate but may be faster."]}, "run_times": ["search over shapes, conformers and spins, with the learned potential OrbMol-v2, 6 runs (4 to 22 atoms): 13 to 64 s each on 4 vCPUs (AMD EPYC).", "rev-vdW-DF2 relaxations and vibrations in plane waves, in the DFT code (22 atoms): 2,133 s on 8 vCPUs (AMD EPYC).", "single points in four functionals in plane waves, in the DFT code, in which at least one calculation stopped for want of memory, 2 runs (22 atoms): 77 to 103 s each on 8 vCPUs (AMD EPYC).", "single points in four functionals in plane waves, in the DFT code, 2 runs (22 atoms): 100 to 103 s each on 16 vCPUs (AMD EPYC).", "PBE0-D3(BJ) relaxations and vibrations, in the DFT code, 2 runs (18 to 22 atoms): 81 to 131 s each on 8 vCPUs (AMD EPYC).", "single points in four functionals, with PBE0's charges and bond orders, in the DFT code, 2 runs (18 to 22 atoms): 44 to 79 s each on 8 vCPUs (AMD EPYC).", "survey of the ways to fall apart, with the learned potential OrbMol-v2 (22 atoms): 33 s on 4 vCPUs (AMD EPYC).", "CCSD(T) in a triple-zeta basis, and MP2 in a quadruple-zeta one, in the DFT code, 2 runs (18 to 22 atoms): 427 to 1,034 s each on 16 vCPUs (AMD EPYC).", "PBE0-D3(BJ) relaxations and vibrations, in the DFT code, 4 runs (4 to 12 atoms): 8 to 67 s each on 4 vCPUs (AMD EPYC).", "single points in four functionals, with PBE0's charges and bond orders, in the DFT code, 4 runs (4 to 12 atoms): 8 to 86 s each on 4 vCPUs (AMD EPYC).", "CCSD(T) in a triple-zeta basis, and MP2 in a quadruple-zeta one, in the DFT code (4 atoms): 4 s on 4 vCPUs (AMD EPYC).", "single points in four functionals in plane waves, in the DFT code, 5 runs (4 to 18 atoms): 61 to 228 s each on 8 vCPUs (AMD EPYC).", "CCSD(T) in a triple-zeta basis, and MP2 in a quadruple-zeta one, in the DFT code, 3 runs (10 to 12 atoms): 8 to 27 s each on 8 vCPUs (AMD EPYC).", "search for a saddle point, with the learned potential OrbMol-v2 (22 atoms): 530 s on 4 vCPUs (AMD EPYC)."]}